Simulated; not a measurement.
{"formula": "BaZrS3", "space_group": "C2/m", "property": "Bader charges", "method": {"name": "r²SCAN+rVV10, with Bader's analysis of the density", "program": "our DFT code", "known_error": "In our tests on over 100 crystals, our DFT code's and VASP's mean charges of an element differed by 0.01 e in the median, and by about 0.3 e at most, in perchlorates, where our DFT code's match a calculation with all the electrons."}, "notes": ["A Bader charge is not an oxidation state: in a salt it's usually smaller, and in an alloy it also counts how the atoms share the space.", "Our own script averages the atoms' charges, and gives any maximum of the density on a bond between two like atoms of a non-metal or metalloid to those atoms."], "caution": "The crystal's structure or ground state is in some doubt; see the notes after the results.", "structure": {"cell": {"a": 11.947, "b": 6.866, "c": 6.343, "beta": 100.54}, "sites": [["Ba", "4i", 0.3347, 0, 0.2664], ["Zr", "2a", 0, 0, 0], ["Zr", "2c", 0, 0, 0.5], ["S", "4i", 0.1711, 0, 0.8108], ["S", "8j", 0.0863, 0.2527, 0.2817]], "relaxed_in": "r²SCAN+rVV10", "starting_structure": "a calculated one from the Alexandria database"}, "values": {"mean_charges_e": {"Ba": 1.56, "Zr": 2.15, "S": -1.24}, "mean_basin_volumes_Å3": {"Ba": 27.4, "Zr": 12.1, "S": 29.5}}, "ground_state": {"method": "r²SCAN+rVV10", "program": "our DFT code", "energy_above_hull_meV_per_atom": 65, "magnetic_order": "none"}, "notes_on_the_results": {"notes": ["The remaining notes are on the crystal's structure and ground state.", "The crystal lies 65 meV per atom above another structure of this formula, one from the Materials Project in space group Pnma.", "In r²SCAN+rVV10, a gap as narrow as this crystal's is often half the real one, or less."]}, "run_times": {"this_property": ["Our DFT code, r²SCAN+rVV10 single point with Bader charges (10 atoms, 160 k-points): 11 s on 16 vCPUs (Intel Xeon)."]}}